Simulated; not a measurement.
{"formula": "Mg7Al22O40", "space_group": "Cm", "property": "vacancy", "of": {"defect": "Mg vacancy", "site": ["Mg", "2a", 0.4055, 0, 0.2057], "charge": 0}, "method": {"name": "r²SCAN supercell, relaxed in a fixed cell", "program": "dft", "known_error": "In 25 pure metals the vacancy's energy was 0.3 eV from the measured one on average and up to 1.1 eV off, and five vacancies other than O's in compounds with a gap were 0.2 to 1.1 eV too low; no alloy or metallic compound was checked, and of magnetic compounds only two oxides, whose O vacancies were 0.3 and 0.9 eV too high."}, "notes": ["It is in a supercell of 207 atoms that repeats every 9.8 Å.", "In the compound the chemical potential of Mg is at most its element's, and wherever it is lower, the vacancy costs less by as much.", "Only the neutral defect was calculated, though in a crystal with a gap a charged one may cost less.", "An element's sites are numbered in the order in which the structure lists them.", "The remaining notes are on the crystal's structure and ground state.", "The gap in r²SCAN is typically 20 to 30% too narrow, by our tests."], "caution": "Some of these results are doubtful; see the notes after them.", "structure": {"cell": {"a": 9.82, "b": 5.678, "c": 23.395, "beta": 98.23}, "sites": [["Mg", "2a", 0, 0, 0], ["Mg", "2a", 0.0557, 0, 0.1555], ["Mg", "2a", 0.1253, 0, 0.8774], ["Mg", "2a", 0.2491, 0, 0.7523], ["Mg", "2a", 0.4055, 0, 0.2057], ["Mg", "2a", 0.6557, 0, 0.9549], ["Mg", "2a", 0.7177, 0, 0.6749], ["Al", "2a", 0.1438, 0, 0.3868], ["Al", "2a", 0.1829, 0, 0.5999], ["Al", "2a", 0.3281, 0, 0.9783], ["Al", "2a", 0.4617, 0, 0.3589], ["Al", "2a", 0.5039, 0, 0.5732], ["Al", "2a", 0.5293, 0, 0.08], ["Al", "2a", 0.5886, 0, 0.7994], ["Al", "2a", 0.7308, 0, 0.1802], ["Al", "2a", 0.8008, 0, 0.4087], ["Al", "2a", 0.853, 0, 0.5509], ["Al", "2a", 0.918, 0, 0.774], ["Al", "2a", 0.9313, 0, 0.2822], ["Al", "4b", 0.0751, 0.2511, 0.4801], ["Al", "4b", 0.1819, 0.2521, 0.2818], ["Al", "4b", 0.2797, 0.249, 0.0797], ["Al", "4b", 0.3724, 0.2452, 0.8781], ["Al", "4b", 0.4668, 0.2542, 0.6763], ["O", "2a", 0.0531, 0, 0.7219], ["O", "2a", 0.0862, 0, 0.242], ["O", "2a", 0.1587, 0, 0.5241], ["O", "2a", 0.196, 0, 0.0334], ["O", "2a", 0.2739, 0, 0.3307], ["O", "2a", 0.2851, 0, 0.835], ["O", "2a", 0.3772, 0, 0.1233], ["O", "2a", 0.3719, 0, 0.6268], ["O", "2a", 0.4621, 0, 0.9262], ["O", "2a", 0.4906, 0, 0.4329], ["O", "2a", 0.5584, 0, 0.7213], ["O", "2a", 0.6011, 0, 0.2359], ["O", "2a", 0.6645, 0, 0.5272], ["O", "2a", 0.6827, 0, 0.0396], ["O", "2a", 0.7746, 0, 0.8254], ["O", "2a", 0.7809, 0, 0.3285], ["O", "2a", 0.862, 0, 0.1298], ["O", "2a", 0.8755, 0, 0.6279], ["O", "2a", 0.9608, 0, 0.9163], ["O", "2a", 0.9872, 0, 0.4287], ["O", "4b", 0.0106, 0.2405, 0.8244], ["O", "4b", 0.0349, 0.2359, 0.3286], ["O", "4b", 0.1037, 0.2604, 0.626], ["O", "4b", 0.1392, 0.2774, 0.1298], ["O", "4b", 0.2119, 0.2508, 0.4273], ["O", "4b", 0.2424, 0.2292, 0.9293], ["O", "4b", 0.3236, 0.2777, 0.2362], ["O", "4b", 0.3335, 0.2712, 0.7236], ["O", "4b", 0.4231, 0.2243, 0.034], ["O", "4b", 0.4352, 0.248, 0.5275]], "relaxed_in": "r²SCAN", "starting_structure": "a calculated one from the Materials Project"}, "values": {"formation_energy_with_its_atom_put_in_its_element_eV": 8.65, "the_same_with_no_atom_moved_eV": 9.77, "element_as": "hcp Mg (space group P6_3/mmc)", "change_of_net_moment_muB": 0.0}, "ground_state": {"method": "r²SCAN", "program": "dft", "energy_above_hull_meV_per_atom": 41, "magnetic_order": "none"}, "notes_on_the_results": {"notes": ["Of the sites that DFT relaxed, the cheapest is Mg5.", "Relaxing moves the nearest atoms: 4 O by 0.07 Å outwards on average.", "The crystal's gap in r²SCAN is 4.56 eV, and the vacancy leaves 2.0 holes in the valence band or near it. Electrons or holes crowd the band of so small a cell, and an estimate of that, 0.18 eV, has been taken off the energy. Even so, the vacancy's energy can lie 0.5 eV from a lone one's.", "Many real oxides, nitrides and halides trap a hole on one or two anions beside a cation's vacancy, and a functional without exact exchange tends to spread it. So such a vacancy's empty levels may lie much deeper in the gap, and nothing here shows that it is a shallow acceptor.", "A learned potential (PET-OMat) gave DFT its first guesses. It also pushed the atoms around this vacancy to look for other minima, and the lowest that it reached in that way led DFT to a higher form. Eight further starting structures for DFT, on two of the sites, had a new bond between two of the vacancy's anions. Those gave no clearly lower form. Also relaxed: Mg2 from a pushed guess, 0.11 eV higher (its largest move is Mg's 1.73 Å and its shortest new contact is Mg–O at 2.06 Å); Mg5 from a pushed guess, 0.11 eV higher (its largest move is Mg's 1.74 Å and its shortest new contact is Mg–O at 2.05 Å); Mg2 from its first guess, 0.19 eV higher (its largest move is O's 0.08 Å). Further sites were relaxed only with that potential, which puts Mg7, Mg3, Mg1 and 2 more higher, though it can misrank them."]}, "run_times": {"this_property": ["Choice of a supercell: 2 s on 16 vCPUs (AMD EPYC).", "The learned potential PET-OMat, relaxations of a supercell with a vacancy (206 atoms, 7 defect positions): 2.3 min on 16 vCPUs (AMD EPYC).", "r²SCAN relaxation in a fixed cell, 25 runs (4 k-points): from 52 s (206 atoms, 6 steps) to 7.5 min (206 atoms, spin-polarised, 7 steps) on 16 vCPUs (Intel Xeon), summing to 75 min.", "r²SCAN single point, 42 runs: from 18 s (69 atoms, 12 k-points) to 5.4 min (206 atoms, 4 k-points, spin-polarised) on 16 vCPUs, summing to 96 min.", "Together these used 46 vCPU-hours.", "Its runs, timed or not, include those on the perfect crystal, but not any shared ones behind its element's energy."]}}